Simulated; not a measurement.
{"formula": "Ta4AlC3", "space_group": "P6_3/mmc", "property": "dilute substitutional solute", "of": {"solute": "Ga"}, "method": {"name": "r²SCAN supercell, relaxed in a fixed cell and corrected for its strain", "program": "dft", "known_error": "In pure non-magnetic metals, plain r²SCAN missed 22 measured heats of solution by 0.13 eV on average and up to 0.5, 32 changes of volume by 0.6 Å³ and up to 3.8, with transition metals' the worst, and 18 bindings with a vacancy by 0.07 eV and up to 0.2, and all three heats at saturation were 0.3 to 0.7 eV too high; no compound was checked."}, "notes": ["One atom of Ga took the place of one of Al or Ta or C in a supercell of 112 atoms that repeats every 8.3 Å, and the atoms were relaxed in the fixed cell. Each of five unlike sites was calculated.", "An element's sites are numbered in the order in which the structure lists them.", "The values leave out spin–orbit coupling."], "caution": "The crystal's structure or ground state is in some doubt; see the notes after the results.", "values": {"replaces": "Al", "heat_of_solution_from_its_element_eV": -0.12, "chemical_potential_of_the_replaced_atom_for_that_heat_from_its_element_eV": -0.16, "heat_of_solution_at_saturation_eV": 0.02, "change_of_volume_Å3_per_solute_atom": -0.8}, "structure": {"cell": {"a": 3.125, "c": 24.167}, "sites": [["Ta", "4e", 0, 0, 0.1574], ["Ta", "4f", "1/3", "2/3", 0.0553], ["Al", "2c", "1/3", "2/3", 0.25], ["C", "2a", 0, 0, 0], ["C", "4f", "1/3", "2/3", 0.6079]], "relaxed_in": "r²SCAN", "starting_structure": "a measured one from the Crystallography Open Database"}, "ground_state": {"method": "r²SCAN", "program": "dft", "energy_above_hull_meV_per_atom": 4, "magnetic_order": "none"}, "notes_on_the_results": {"notes": ["Its heat of solution on Al is −0.12 eV, counted from α-Ga (space group Cmce), so dissolving it gives off heat. That is for the growth of the host that favours the solute most, with a chemical potential, counted from the element at 0 K, of −0.16 eV for Al, in equilibrium with solid TaAl₃ from the Materials Project, solid Ta₆C₅ (structure by analogy) and solid Ta₃AlC₂ from the Materials Project. The heat would be 2.24 eV on Ta1, 2.78 eV on Ta2, 4.13 eV on C1 and 4.16 eV on C2, in the growth that favours each. At saturation the heat on Al is 0.02 eV, with chemical potentials, counted from the elements at 0 K, of −0.14 eV for Ga and −0.16 eV for Al, in equilibrium with solid TaAl₃ from the Materials Project, solid Ta₆C₅ (structure by analogy), solid Ta₃AlC₂ from the Materials Project and solid Ta₄GaC₃ from our own calculations. That heat depends on how stable solid Ta₆C₅ and solid Ta₄GaC₃ really are, for which only a predicted structure was used. With little or no cost even then, it may dissolve far beyond the dilute limit, or form a compound that isn't listed.", "With the Ga on Al, relaxing moves the nearest atoms: 6 Ta by 0.01 Å inwards; 6 Al by 0.02 Å outwards. The Ga stays on the site, and as nearest neighbours has 6 Ta at 2.87 Å and 6 Al at 3.14 Å. By the cell's stress and the host's bulk modulus, each atom of Ga would shrink the crystal by 0.8 Å³, or 7% of a mean atom's volume. This state has no moments, and no run started with one on the solute.", "On Ta1 the Ga would change the volume by −0.7 Å³, and has 3 C at 2.30 Å and 3 Al at 2.74 Å. On Ta2 it would change the volume by −2.2 Å³, and has 6 C at 2.16 to 2.27 Å. On C1 it would change the volume by +10.2 Å³, and has 6 Ta at 2.41 Å. On C2 it would change the volume by +10.3 Å³, and has 6 Ta at 2.37 to 2.45 Å.", "No site between the atoms was calculated. Each cell was relaxed again after the Ga had been pushed 0.3 Å off its place, so that no symmetry could hold it. That gained no more than 0.02 eV. A lower form may still have been missed. Zero-point motion and the entropy of vibrations are left out.", "The remaining notes are on the crystal's structure and ground state.", "Learned potentials relaxed some other structures of this formula and put them higher, and DFT didn't calculate them, so one may still be lower."]}, "run_times": {"this_property": ["Choice of a supercell, 2 runs: 1 s each on 16 vCPUs (AMD EPYC).", "r²SCAN single point (16 atoms, 1,029 k-points): 64 s on 16 vCPUs (AMD EPYC).", "r²SCAN single point, 12 runs: from 58 s (16 atoms, 1,029 k-points) to 4.7 min (112 atoms, 147 k-points) on 16 vCPUs (AMD EPYC), summing to 28 min.", "r²SCAN relaxation in a fixed cell, 15 runs (112 atoms, 32 k-points): from 35 s (4 steps) to 4.9 min (6 steps) on 16 vCPUs (AMD EPYC), summing to 35 min.", "Together these used 17 vCPU-hours.", "Its runs, timed or not, include those on the perfect crystal, but not any shared ones behind its elements' energies and its competing phases."]}}